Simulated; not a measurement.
{"formula": "PdPtAu4", "space_group": "Amm2", "property": "band gap", "method": {"name": "HSE06, without phonons or spin–orbit coupling", "program": "dft", "known_error": "In our tests HSE06 closed several narrow gaps, of up to 0.3 eV, and an optical one of 0.75 eV. A zero can also be false where the real crystal has a lower symmetry."}, "values": {"band_gap_eV": 0.0, "band_gap_with_spin_orbit_eV": null}, "structure": {"cell": {"a": 4.807, "b": 2.854, "c": 14.608}, "sites": [["Pd", "2a", 0, 0, 0], ["Pt", "2b", 0.5, 0, 0.2206], ["Au", "2a", 0, 0, 0.3346], ["Au", "2a", 0, 0, 0.6663], ["Au", "2b", 0.5, 0, 0.5548], ["Au", "2b", 0.5, 0, 0.8874]], "relaxed_in": "r²SCAN", "starting_structure": "a calculated one from the Alexandria database"}, "ground_state": {"method": "r²SCAN", "program": "dft", "energy_above_hull_meV_per_atom": 52, "band_gap_eV": 0.0, "band_gap_with_spin_orbit_eV": 0.0, "magnetic_order": "none"}, "notes_on_the_results": {"notes": ["HSE06 with spin–orbit coupling wasn't run, since so plain a metal would have no gap with it either."]}, "run_times": {"this_property": ["HSE06 single point with band energies (6 atoms, 200 k-points, bands at 12 k-points): 30 s on 16 vCPUs (AMD EPYC)."]}}